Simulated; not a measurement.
{"material": "amorphous Si₇₅Al₁₆La₉ oxide", "family": "silicate, aluminate and oxynitride glasses", "design": {"Al": 16, "Mg": 0, "Sr": 0, "La": 9, "Y": 0, "Sc": 0, "Ta": 0, "Ti": 0, "nitrogen": 0}, "nominal_atomic_percent": {"Si": 26.09, "Al": 5.57, "La": 3.13, "O": 65.22}, "method": "A learned potential (a NEP fitted to r²SCAN) cooled 16 melts of about 400 atoms from 3950 K at 7 K/ps in LAMMPS. Anions were kept from pairing in the melts, and any percentage of N in the name is of the anions. The densities and neighbours are the potential's, at 300 K, over the 16 that stayed amorphous. The mean coordination counts the anions around a cation, which lie within 2.4 Å of Al, 3.2 Å of La and 2.1 Å of Si. The neighbours are counted in the same way. The rest are means over small cells, which the potential quenched faster. r²SCAN in the DFT code relaxed the atoms without spin, in a cell whose volume the potential had set, and HSE06 was run on the result. A gap lies between a cell's highest filled and lowest empty levels at Γ, so tail and defect states count. The formation energy is from the elements' crystals and O₂ and N₂ molecules, with no correction. The quench is many orders of magnitude faster than any real melt's, and the glass has no hydrogen or pores, so a deposited film may be denser or lighter. This composition may crystallise or unmix when it is really melted.", "check_against_measurements": {"summary": "This method's density was compared with 56 measurements on bulk silicate, aluminate and oxynitride glasses, of which 23 were new after the potential's last refit. It was 4% low on average and 11% low at worst, in the only glass with Ta, and a change between two glasses was off by 3.7% (root mean square). Only one glass had Ti, and every one with nitrogen also had Mg, Sr, Sc, Y or La. The number density is the same quantity over the known mean mass, so it has the same errors. No deposited film was compared, and nor was any gap, formation energy or coordination number.", "properties": {"density": {"bar": "met", "least_change_taken_as_resolved": "8%"}, "number density": {"bar": "met", "least_change_taken_as_resolved": "8%"}}}, "density_g_per_cm3": {"mean": 2.647, "standard_error": 0.011}, "atoms_per_nm3": {"mean": 67.543, "standard_error": 0.249}, "mean_coordination": {"mean": 4.265, "standard_error": 0.008}, "formation_energy_ev_per_atom": {"mean": -3.019, "standard_error": 0.008}, "r2scan_gap_ev": {"mean": 4.296, "standard_error": 0.167}, "hse06_gap_ev": {"mean": 5.797, "standard_error": 0.145}, "each_glass_density_g_per_cm3": [2.592, 2.65, 2.703, 2.636, 2.652, 2.678, 2.584, 2.686, 2.666, 2.577, 2.594, 2.706, 2.696, 2.641, 2.676, 2.619], "neighbours": {"Al": {"O": {"number": 4.09, "distance_angstrom": 1.779}}, "La": {"O": {"number": 6.77, "distance_angstrom": 2.603}}, "Si": {"O": {"number": 4.002, "distance_angstrom": 1.627}}}, "small_cells": {"asked": 6, "relaxed": 6, "with_hse06": 6, "whose_relaxation_ended_early": 0, "with_crystalline_order": 0}, "run_times": ["a learned potential's quench at 7 K/ps in LAMMPS, 4 melts to a run, 4 runs (400 to 402 atoms): 3,915 to 5,135 s each on 4 vCPUs (AMD EPYC).", "a learned potential's quench of 6 small cells in LAMMPS (78 atoms): 195 s on 4 vCPUs (AMD EPYC).", "r²SCAN relaxation, 6 runs (78 to 83 atoms): 27 to 88 s each on 16 vCPUs (AMD EPYC, Intel Xeon).", "r²SCAN single point, 6 runs (78 to 83 atoms): 6 to 21 s each on 16 vCPUs (AMD EPYC, Intel Xeon).", "HSE06 single point, 6 runs (78 to 83 atoms): 17 to 38 s each on 16 vCPUs (AMD EPYC, Intel Xeon)."]}